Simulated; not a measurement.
{"material": "Al0.75Sc0.25N with Ge on 6.25% of the cation sites and compensating vacancies on 2.08% of the cation sites, stress-free", "series": ["Wurtzites with 3 Ge on cation sites and 1 cation vacancy, in a cell of 48 formula units, stress-free: the host changes", "Al0.75Sc0.25N with 3 X on cation sites and 1 cation vacancy, in a cell of 48 formula units, stress-free: the element X changes", "Al0.75Sc0.25N with 3n Ge on cation sites and n cation vacancies, in a cell of 48 formula units, stress-free: the number n changes"], "method": "Plane-wave PAW DFT in our DFT code, with static nuclei, in a neutral periodic cell of 48 formula units, Al32Sc12Ge3N48. Structures were searched with the learned potential PET-MAD, which also proposed the steps, and relaxed on r²SCAN+rVV10's forces at the k-point (¼, ¼, ¼). Values in r²SCAN, PBEsol and LDA are each relaxed again in that functional, on its own lattice, and HSE06's are single points on the r²SCAN+rVV10 structures. Energies, gaps and charges are taken on four k-points that include Γ, after a search for lower electronic states, which also tries spin in the main method, and in the others if the gap is narrow. A gap is between the last filled and the first empty level there, a defect's included. The smooth cutoff is centred at 570 eV, or 510 eV in HSE06. The cell's size and c/a are free, and it keeps its hexagonal or cubic shape. The cations are in one fixed quasi-random arrangement. VASP 6.6.1 repeated the r²SCAN+rVV10 points at (¼, ¼, ¼) and 600 eV. Coordinations are Hoppe's effective ones, with their weighted bond lengths. PET-MAD tried each compensating vacancy or guest anion on each site in turn, separately in each stress-free phase. The layered structure is the wurtzite's own cell, relaxed with each column's mean buckling held at zero, so it needn't be a minimum. Rock salt and zinc blende have a quasi-random arrangement of their own. Two cells' levels are lined up by the mean electrostatic potential at their N atoms. There is no vibrational, surface or interface energy.", "known_errors": ["The checks against measurements give mean differences, for r²SCAN+rVV10 unless another method is named. Our marks were set beforehand. A value's is in brackets, and changes between compositions or stresses have to be within 50% of their size, with 80% going the right way.", "The lattice constant a, against AlScN and GaScN films: 0.8% off on 13 values (mark 1%); the changes are 31% off; 9 of 9 go the right way. This met our marks.", "The ratio c/a, against AlScN, AlBN, GaScN and ZnMgO films: 0.9% off on 20 values (mark 1.5%); the changes are 33% off; 12 of 12 go the right way. This met our marks.", "The HSE06 gap, against AlScN, AlBN, AlYN and ZnMgO films: 12% off on 13 values (mark 10%); the changes are 39% off; 7 of 8 go the right way. This missed our marks.", "The dopant's share past which rock salt is lower than wurtzite, against where it first appears in films: 33% off on 4 values (mark 25%). This missed our marks. It's 49% against 35 to 40% in AlScN, 37% against 58% in ZnMgO, and 19% against 30% in AlCrN.", "Other dopants weren't checked, nor the effects of vacancies or strain.", "VASP's r²SCAN+rVV10 differs by 1% on 7 energies (of 339 meV per formula unit on average).", "In undoped crystals, on 33 energies (of 350 meV per formula unit on average), the differences from the RPA are 3% for r²SCAN+rVV10, 5% for r²SCAN, 9% for PBEsol, 6% for LDA and 4% for HSE06.", "A doped cell's stress-free phases are searched twice, the second time harder. So a lower form may remain.", "Another quasi-random arrangement of the dopants changed 36 energies between phases by 5% on average, and 27 meV per formula unit at most."], "energy_over_the_wurtzite_phase_meV_per_formula_unit": {"layered hexagonal (held flat)": {"r²SCAN+rVV10": 137.2, "r²SCAN": 147.9, "PBEsol": 100.4, "LDA": 93.0, "HSE06": 136.4, "r²SCAN+rVV10 in VASP": 135.3, "methods_agree_on_the_sign": "yes"}, "rock salt": {"r²SCAN+rVV10": 178.0, "r²SCAN": 223.3, "PBEsol": 97.9, "LDA": 77.3, "HSE06": 188.0, "r²SCAN+rVV10 in VASP": 172.3, "methods_agree_on_the_sign": "yes"}, "zinc blende": {"r²SCAN+rVV10": 100.0, "r²SCAN": 98.8, "PBEsol": 93.8, "LDA": 97.4, "HSE06": 103.8, "r²SCAN+rVV10 in VASP": 99.1, "methods_agree_on_the_sign": "yes"}}, "lowest_of_these": {"r²SCAN+rVV10": "wurtzite", "r²SCAN": "wurtzite", "PBEsol": "wurtzite", "LDA": "wurtzite", "HSE06": "wurtzite", "r²SCAN+rVV10 in VASP": "wurtzite"}, "changes": {"from": "AlN with Sc on 25% of the cation sites, stress-free", "the layered hexagonal (held flat) phase's energy over the wurtzite phase's, in meV per formula unit": {"r²SCAN+rVV10": 25.6, "r²SCAN": 25.6, "PBEsol": 25.6, "LDA": 26.6, "HSE06": 26.7, "methods_agree_on_the_sign": "yes"}, "the rock salt phase's energy over the wurtzite phase's, in meV per formula unit": {"r²SCAN+rVV10": 20.3, "r²SCAN": 20.9, "PBEsol": 23.4, "LDA": 23.9, "HSE06": 27.7, "methods_agree_on_the_sign": "yes"}, "the zinc blende phase's energy over the wurtzite phase's, in meV per formula unit": {"r²SCAN+rVV10": 0.2, "r²SCAN": -0.1, "PBEsol": 0.4, "LDA": 0.9, "HSE06": 0.1, "methods_agree_on_the_sign": "too close to tell"}, "the wurtzite phase's gap, in eV": {"r²SCAN+rVV10": -0.85, "r²SCAN": -0.89, "PBEsol": -0.84, "LDA": -0.69, "HSE06": -0.94, "methods_agree_on_the_sign": "yes"}, "the wurtzite phase's last filled and first empty levels, in eV": {"HSE06": [1.01, 0.07]}}, "phases": {"wurtzite": {"search": "PET-MAD relaxed 91 starts, of which 91 kept this phase, and r²SCAN+rVV10 refined 6.", "r²SCAN+rVV10": {"a_A": 3.224, "c_A": 5.014, "c_over_a": 1.555, "mean_u": 0.3926, "least_and_most_buckling_of_a_column_A": [0.04, 0.65], "volume_per_cation_site_A3": 22.57, "by_element": {"Al": {"coordination": 4.0, "bond_A": 1.898, "bader_charge_e": 2.5}, "Sc": {"coordination": 4.0, "bond_A": 2.078, "bader_charge_e": 1.89}, "Ge": {"coordination": 3.9, "bond_A": 1.876, "bader_charge_e": 2.05}, "N": {"coordination": 3.7, "bond_A": 1.925, "bader_charge_e": -2.26}}}, "r²SCAN": {"a_A": 3.228, "c_A": 5.028}, "PBEsol": {"a_A": 3.23, "c_A": 5.01}, "LDA": {"a_A": 3.205, "c_A": 4.963}, "gap_eV": {"r²SCAN+rVV10": 3.08, "r²SCAN": 3.08, "PBEsol": 2.59, "LDA": 2.71, "HSE06": 3.87}, "lowest_sites_found": [{"what": "cation vacancy", "bonded_sites": ["N", "N", "N", "N"], "nearest_dopant_A": 3.1}]}, "layered hexagonal (held flat)": {"r²SCAN+rVV10": {"a_A": 3.394, "c_A": 4.276, "c_over_a": 1.26, "mean_u": 0.5, "least_and_most_buckling_of_a_column_A": [0.0, 0.0], "volume_per_cation_site_A3": 21.33, "by_element": {"Al": {"coordination": 4.5, "bond_A": 1.961, "bader_charge_e": 2.51}, "Sc": {"coordination": 4.8, "bond_A": 2.101, "bader_charge_e": 1.89}, "Ge": {"coordination": 4.2, "bond_A": 1.915, "bader_charge_e": 2.11}, "N": {"coordination": 4.3, "bond_A": 1.986, "bader_charge_e": -2.28}}}, "r²SCAN": {"a_A": 3.398, "c_A": 4.284}, "PBEsol": {"a_A": 3.402, "c_A": 4.267}, "LDA": {"a_A": 3.376, "c_A": 4.226}, "gap_eV": {"r²SCAN+rVV10": 2.38, "r²SCAN": 2.4, "PBEsol": 1.97, "LDA": 1.92, "HSE06": 3.26}, "last_filled_and_first_empty_levels'_shifts_from_the_wurtzite_phase_eV": {"HSE06": [0.42, -0.2]}}, "rock salt": {"search": "PET-MAD relaxed 91 starts, of which 91 kept this phase, and r²SCAN+rVV10 refined 18.", "r²SCAN+rVV10": {"a_A": 4.178, "volume_per_cation_site_A3": 18.24, "by_element": {"Al": {"coordination": 5.8, "bond_A": 2.055, "bader_charge_e": 2.53}, "Sc": {"coordination": 5.9, "bond_A": 2.155, "bader_charge_e": 1.9}, "Ge": {"coordination": 5.6, "bond_A": 2.016, "bader_charge_e": 2.1}, "N": {"coordination": 5.7, "bond_A": 2.073, "bader_charge_e": -2.29}}}, "r²SCAN": {"a_A": 4.184}, "PBEsol": {"a_A": 4.18}, "LDA": {"a_A": 4.145}, "gap_eV": {"r²SCAN+rVV10": 2.18, "r²SCAN": 2.2, "PBEsol": 1.7, "LDA": 1.65, "HSE06": 3.01}, "last_filled_and_first_empty_levels'_shifts_from_the_wurtzite_phase_eV": {"HSE06": [0.16, -0.7]}, "lowest_sites_found": [{"what": "cation vacancy", "bonded_sites": ["N", "N", "N", "N", "N", "N"], "nearest_dopant_A": 3.0}]}, "zinc blende": {"search": "PET-MAD relaxed 91 starts, of which 91 kept this phase, and r²SCAN+rVV10 refined 10.", "r²SCAN+rVV10": {"a_A": 4.5, "volume_per_cation_site_A3": 22.78, "by_element": {"Al": {"coordination": 4.0, "bond_A": 1.905, "bader_charge_e": 2.48}, "Sc": {"coordination": 3.9, "bond_A": 2.064, "bader_charge_e": 1.87}, "Ge": {"coordination": 3.9, "bond_A": 1.869, "bader_charge_e": 2.02}, "N": {"coordination": 3.7, "bond_A": 1.929, "bader_charge_e": -2.25}}}, "r²SCAN": {"a_A": 4.506}, "PBEsol": {"a_A": 4.504}, "LDA": {"a_A": 4.468}, "gap_eV": {"r²SCAN+rVV10": 2.26, "r²SCAN": 2.29, "PBEsol": 1.83, "LDA": 1.82, "HSE06": 2.99}, "last_filled_and_first_empty_levels'_shifts_from_the_wurtzite_phase_eV": {"HSE06": [0.16, -0.73]}, "lowest_sites_found": [{"what": "cation vacancy", "bonded_sites": ["N", "N", "N", "N"], "nearest_dopant_A": 3.2}]}}, "r²SCAN+rVV10_structure_of_the_wurtzite_phase": {"cell_A": [[9.673, 0.0, 0.0], [0.0, 11.169, 0.0], [0.0, 0.0, 10.028]], "fractional_positions": {"Al": "0.9995 0.0041 0.0015; 0.1608 0.2527 0.0030; 0.9985 0.1635 0.2519; 0.1606 0.4131 0.2476; 0.9937 0.0012 0.5042; 0.1540 0.2529 0.5006; 0.9964 0.1684 0.7534; 0.1611 0.4146 0.7534; 0.0009 0.5006 0.0001; 0.1543 0.9187 0.2594; 0.9972 0.4948 0.5015; 0.1597 0.7526 0.5075; 0.9912 0.6655 0.7501; 0.1598 0.9193 0.7484; 0.3307 0.1718 0.2614; 0.5095 0.2474 0.4990; 0.3328 0.5009 0.0137; 0.5005 0.7515 0.9959; 0.5077 0.9205 0.2579; 0.5110 0.7515 0.5068; 0.5050 0.9137 0.7464; 0.8349 0.2445 0.0023; 0.6674 0.1567 0.2566; 0.6753 0.9977 0.5045; 0.8333 0.2486 0.5016; 0.6720 0.1628 0.7502; 0.8390 0.7497 0.0001; 0.8402 0.9189 0.2561; 0.6778 0.5015 0.5089; 0.8335 0.7516 0.5043; 0.6791 0.6734 0.7518; 0.8405 0.9162 0.7507", "Sc": "0.1585 0.7512 0.9886; 0.3325 0.0040 0.0100; 0.5014 0.2580 0.0096; 0.3327 0.9945 0.4820; 0.3261 0.1627 0.7370; 0.5029 0.4143 0.7215; 0.3329 0.6734 0.2458; 0.3366 0.4912 0.4722; 0.3337 0.6657 0.7371; 0.6726 0.9977 0.9968; 0.8255 0.4103 0.2484; 0.6662 0.6701 0.2466", "Ge": "0.0005 0.6671 0.2534; 0.8388 0.4164 0.7522; 0.6615 0.5062 0.9981", "N": "0.9996 0.0023 0.1929; 0.1604 0.2478 0.1942; 0.9950 0.1634 0.4429; 0.1441 0.4088 0.4343; 0.9975 0.0063 0.6934; 0.1443 0.2573 0.6890; 0.9978 0.1691 0.9432; 0.1628 0.4179 0.9456; 0.0033 0.5090 0.1887; 0.1490 0.7589 0.1983; 0.9979 0.6622 0.4443; 0.1436 0.9099 0.4461; 0.9979 0.4995 0.6944; 0.1461 0.7547 0.6990; 0.9833 0.6552 0.9362; 0.1566 0.9278 0.9368; 0.3268 0.9968 0.2290; 0.5010 0.2147 0.2023; 0.3285 0.1831 0.4544; 0.5218 0.4122 0.4962; 0.3325 0.9799 0.6923; 0.5125 0.2325 0.6908; 0.3203 0.1766 0.9434; 0.5005 0.4366 0.9393; 0.3131 0.5001 0.2010; 0.5022 0.7686 0.1815; 0.3346 0.6842 0.4623; 0.5215 0.9102 0.4455; 0.3129 0.4915 0.6844; 0.5210 0.7516 0.6937; 0.3412 0.6628 0.9524; 0.4993 0.9086 0.9336; 0.6752 0.9931 0.2046; 0.8322 0.2331 0.1893; 0.6740 0.1614 0.4481; 0.8340 0.4144 0.4552; 0.6750 0.9977 0.6979; 0.8335 0.2539 0.6943; 0.6789 0.1728 0.9351; 0.8333 0.4150 0.9441; 0.6710 0.5048 0.1761; 0.8505 0.7569 0.1910; 0.6727 0.6643 0.4542; 0.8364 0.9140 0.4465; 0.6938 0.5115 0.7003; 0.8380 0.7539 0.6922; 0.6717 0.6712 0.9445; 0.8504 0.9082 0.9393"}}, "run_times": ["one phase's search with PET-MAD, and its r²SCAN+rVV10 relaxations in our DFT code, 6 runs (95 atoms): 435 to 1,310 s each on 8 vCPUs (AMD EPYC).", "one route's r²SCAN+rVV10 relaxations and elastic bands in our DFT code, with starts and steps from PET-MAD (95 atoms): 857 s on 8 vCPUs (AMD EPYC).", "r²SCAN+rVV10 single points in our DFT code, with a search for lower electronic states and Bader charges (95 atoms): 250 s on 16 vCPUs (AMD EPYC).", "the phases, bands and saddle relaxed again in r²SCAN, in our DFT code, with steps from PET-MAD (95 atoms): 637 s on 8 vCPUs (AMD EPYC).", "r²SCAN single points in our DFT code, with a search for lower electronic states (95 atoms): 441 s on 16 vCPUs (Intel Xeon).", "the phases, bands and saddle relaxed again in PBEsol, in our DFT code, with steps from PET-MAD (95 atoms): 683 s on 8 vCPUs (AMD EPYC).", "PBEsol single points in our DFT code, with a search for lower electronic states (95 atoms): 48 s on 16 vCPUs (AMD EPYC).", "the phases, bands and saddle relaxed again in LDA, in our DFT code, with steps from PET-MAD (95 atoms): 642 s on 8 vCPUs (AMD EPYC).", "LDA single points in our DFT code, with a search for lower electronic states (95 atoms): 57 s on 16 vCPUs (AMD EPYC).", "HSE06 single points in our DFT code, with a search for lower electronic states (95 atoms): 33 s on one H200."]}